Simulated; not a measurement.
{"formula": "BaSrMgCl6", "space_group": "P-31c", "property": "effective masses", "method": {"name": "r²SCAN+rVV10 without spin–orbit coupling or phonons, as the bare bands' conductivity masses, averaged over each edge's carriers at 300 K", "program": "The DFT code and BoltzTraP2 26.3.1", "known_error": "We have no test on bands as narrow as its holes', whose masses depend strongly on the functional, and whose real carriers often hop as small polarons, while in our tests the electrons' masses of 12 semiconductors were 8% off HSE06's."}, "notes": ["A carrier's mass is the harmonic mean over directions.", "The distance to the next band is the least at one k-point, among the states within 0.1 eV of the edge.", "The remaining notes are on the crystal's structure and ground state.", "The gap of a halide in r²SCAN+rVV10 is typically 25 to 35% too narrow, by our tests."], "values": {"electron_mass_mₑ": 0.44, "electron_masses_by_direction_mₑ": {"in the ab plane": 0.42, "along c": 0.47}, "electron_density_of_states_mass_mₑ": 0.43, "effective_density_of_conduction_states_at_300_K_per_cm3": 7.1e+18, "conduction_bottom_at": "Γ", "distance_to_the_next_conduction_band_eV": 0.72, "hole_mass_mₑ": 5.9, "hole_masses_by_direction_mₑ": {"in the ab plane": 19, "along c": 2.5}, "hole_density_of_states_mass_mₑ": 11, "effective_density_of_valence_states_at_300_K_per_cm3": 9.6e+20, "valence_top_at": "Γ", "distance_to_the_next_valence_band_eV": 0.0}, "structure": {"cell": {"a": 7.034, "c": 12.682}, "sites": [["Ba", "2b", 0, 0, 0], ["Sr", "2c", "1/3", "2/3", 0.25], ["Mg", "2d", "2/3", "1/3", 0.25], ["Cl", "12i", 0.0384, 0.3798, 0.6347]], "relaxed_in": "r²SCAN+rVV10", "starting_structure": "a calculated one from the Alexandria database"}, "ground_state": {"method": "r²SCAN+rVV10", "program": "dft", "energy_above_hull_meV_per_atom": 82, "magnetic_order": "none"}, "run_times": {"this_property": ["r²SCAN+rVV10 single point with band energies, 5 runs (18 atoms, 32 k-points): from 10 s (bands at 24 k-points) to 73 s (bands at 320 k-points) on 16 vCPUs (Intel Xeon), summing to 2.5 min.", "r²SCAN+rVV10 single point with band energies (18 atoms, 32 k-points, bands at 1 k-point): 16 s on 4 vCPUs (Intel Xeon).", "BoltzTraP2, band interpolation and Boltzmann transport (18 atoms, 13 bands, 373 irreducible k-points): 4 s on 4 vCPUs (AMD EPYC).", "Together these used 42 vCPU-minutes."]}}